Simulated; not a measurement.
{"formula": "C8H12CuN2O8S2", "space_group": "P2_1/c", "property": "relaxed structure and formation energy", "method": {"name": "r²SCAN+rVV10", "program": "dft", "known_error": "On molecular and organic crystals with hydrogen in our tests, none with a Hubbard U, it put 14 formation energies 0.1 eV per atom below their measured enthalpies, and made volumes 5% too small, on average. Its competing phases and elements may have used any of our builds. Put on one zero, their energies agreed within 0.13 meV per atom in nine of ten, but about one magnetic run in fifty ended in another state."}, "notes": ["The hull is built from a list of measured and predicted phases of these elements, in the same method. Most of those were relaxed by a learned potential and then loosely by DFT, which in a few left the potential's cell as it was.", "In our tests the cohesive energies of 22 transition metals missed by 0.4 eV per atom on average, and a compound carries its elements' errors in proportion.", "The formation energy leaves out zero-point energy, which matters with so much hydrogen.", "An organic compound can lie far above the hull and still keep, since its bonds change only over high barriers.", "The groups are judged by their atoms' distances, and leave out bonds to metals.", "A label such as H1 counts that element's sites, in the structure's order.", "The formation energy is relative to N₂ molecules, H₂ molecules, fcc Cu, graphite, O₂ molecules and orthorhombic S₈.", "Our list of phases has no other structure of this formula, so none was compared.", "r²SCAN binds monovalent Cu in oxides too weakly against divalent Cu and the metal, by about 0.1 eV for each Cu atom in our test against measurement. So it makes Cu₂O unstable against CuO and Cu, though the real one is stable.", "Without a U, the gap in r²SCAN+rVV10 of a compound with moments on an open d shell can be several times too narrow.", "r²SCAN+rVV10 can choose the wrong magnetic order, or give one to a crystal that really has none."], "caution": "Some of these results are doubtful; see the notes after them.", "structure": {"cell": {"a": 9.788, "b": 7.46, "c": 8.846, "beta": 95.8}, "sites": [["N", "4e", 0.1373, 0.1911, 0.012], ["H", "4e", 0.1793, 0.5845, 0.8433], ["H", "4e", 0.2642, 0.6183, 0.3307], ["H", "4e", 0.317, 0.1192, 0.1518], ["H", "4e", 0.3937, 0.7313, 0.2982], ["H", "4e", 0.4136, 0.6462, 0.5678], ["H", "4e", 0.471, 0.04, 0.8365], ["Cu", "2a", 0, 0, 0], ["C", "4e", 0.0476, 0.6862, 0.1589], ["C", "4e", 0.0937, 0.1697, 0.4176], ["C", "4e", 0.1879, 0.0361, 0.4107], ["C", "4e", 0.2619, 0.2156, 0.077], ["O", "4e", 0.0938, 0.5752, 0.2562], ["O", "4e", 0.1152, 0.6792, 0.6161], ["O", "4e", 0.3607, 0.6421, 0.3684], ["O", "4e", 0.454, 0.6256, 0.6723], ["S", "4e", 0.3325, 0.0869, 0.5258]], "relaxed_in": "r²SCAN+rVV10", "before_relaxation": {"source": "a measured one from the Crystallography Open Database", "space_group": "P2_1/c", "cell": {"a": 9.968, "b": 7.647, "c": 9.138, "beta": 96.07}, "sites": [["N", "4e", 0.1363, 0.1878, 0.0076], ["H", "4e", 0.1675, 0.5548, 0.8529], ["H", "4e", 0.285, 0.623, 0.34], ["H", "4e", 0.3036, 0.14, 0.1378], ["H", "4e", 0.391, 0.721, 0.307], ["H", "4e", 0.42, 0.649, 0.591], ["H", "4e", 0.484, 0.047, 0.832], ["Cu", "2a", 0, 0, 0], ["C", "4e", 0.0463, 0.6991, 0.1623], ["C", "4e", 0.0921, 0.1767, 0.4152], ["C", "4e", 0.1815, 0.0452, 0.4104], ["C", "4e", 0.2578, 0.2177, 0.0721], ["O", "4e", 0.0907, 0.5949, 0.2596], ["O", "4e", 0.1108, 0.6701, 0.6195], ["O", "4e", 0.3626, 0.6505, 0.3689], ["O", "4e", 0.4579, 0.6235, 0.6705], ["S", "4e", 0.3239, 0.0885, 0.5245]]}}, "values": {"formation_energy_eV_per_atom": -0.593, "energy_above_hull_meV_per_atom": 172, "cohesive_energy_eV_per_atom": 4.6, "band_gap_eV": 1.86, "gap_is_direct": false, "least_direct_gap_eV": 2.07, "density_g_per_cm3": 2.03, "volume_Å3_per_atom": 9.74, "magnetic_order": "ferromagnetic", "kind_of_order_is_decided_in_this_method": false, "net_moment_μB_per_formula_unit": 1.0, "covalent_groups_of_non_metals_per_formula_unit": {"C4H2NO2S": 2, "H2O": 4}, "dimensions_of_bonding": 2, "is_polar": false, "nearest_neighbours_Å": {"H–O": 0.98, "H–C": 1.08, "C–O": 1.25, "N–C": 1.31, "C–C": 1.36, "C–S": 1.7, "N–Cu": 1.95}, "neighbours": {"N": "2 C at 1.31 and 1.37 Å (112° apart) and 1 Cu at 1.95 Å", "H1 and H3": "1 C at 1.08 Å", "H2, H5 and H6": "1 O at 0.98 to 0.99 Å, facing 1 O at 1.76 to 1.79 Å (O–H···O 168 to 178°)", "H4": "1 O at 0.99 Å, facing 1 O at 1.69 Å (O–H···O 177°)", "Cu": "2 N at 1.95 Å and 4 O (2 at 1.97 and 2 at 2.49 Å) [CuN₂O₄ octahedron, uneven bonds, angles 84 to 96°]", "C1": "2 O at 1.25 and 1.28 Å (124° apart) and 1 C at 1.48 Å", "C2": "2 C at 1.36 and 1.48 Å and 1 N at 1.37 Å", "C3": "1 H at 1.08 Å, 1 C at 1.36 Å and 1 S at 1.70 Å (C–C–S 110°)", "C4": "1 H at 1.08 Å, 1 N at 1.31 Å and 1 S at 1.71 Å (N–C–S 113°)", "O1": "1 C at 1.25 Å and 1 Cu at 2.49 Å (C–O–Cu 127°)", "O2": "1 C at 1.28 Å and 1 Cu at 1.97 Å (C–O–Cu 114°)", "O3 and O4": "2 H at 0.98 to 0.99 Å (105 to 106° apart)", "S": "2 C at 1.70 and 1.71 Å (91° apart)"}, "shortest_distances_of_other_pairs_Å": {"Cu–C": 2.75}, "lowest_mixture_of_other_formulas": [{"formula": "NH4HCO3", "space_group": "Pccn", "share_of_atoms": 0.606, "formation_energy_eV_per_atom": -0.965, "structure_is_from": "the Materials Project"}, {"formula": "C", "share_of_atoms": 0.167}, {"formula": "CuS2", "space_group": "Pnnm", "share_of_atoms": 0.091, "formation_energy_eV_per_atom": -0.214, "structure_is_from": "the Materials Project"}, {"formula": "H2O", "space_group": "R-3", "share_of_atoms": 0.091, "formation_energy_eV_per_atom": -1.067, "structure_is_from": "the Materials Project"}, {"formula": "CO2", "space_group": "Pa-3", "share_of_atoms": 0.045, "formation_energy_eV_per_atom": -1.384, "structure_is_from": "the Materials Project"}], "energy_above_that_mixture_meV_per_atom": 172}, "measured": ["Measured at 297 K: a = 9.968 Å, b = 7.647 Å, c = 9.138 Å and β = 96.07° (Guillou et al., Dalton transactions, 2019; COD 7700025). The relaxed volume is 7.2% smaller. In the measured cell, the relaxed fractional coordinates put every atom but H within 0.16 Å of its measured place, and every H within 0.28 Å. A measured place of H is often rough, above all where it was found with X-rays, which hardly see H and put it too near the atom that it is bonded to."], "notes_on_the_results": {"notes": ["DFT reaches this structure both by itself and after a learned potential has taken the relaxation's first steps. No distortion of lower symmetry was looked for, except any that an order of spins or orbitals brings, so the crystal may be unstable against one.", "Another state ties with parallel spins, which are shown by convention.", "Its volume ends 7% smaller than in the measured structure from which it began. The calculation leaves out thermal and zero-point expansion.", "The strongest bonds, judged by their lengths, form layers and separate H₂O groups, and the shortest contact between those is H–O at 1.69 Å. That joins two of one kind of part, and not parts of different kinds. Between atoms other than H it is O–O at 2.68 Å.", "The magnetic order is undecided, since the lowest states are too close to rank with confidence.", "The band gap runs from the top of the valence bands at the zone-boundary point k = (0.5, 0, 0) in the majority spin to the bottom of the conduction bands at the zone-boundary point k = (0.5, 0.5, 0) in the other. The least direct gap within one spin lies at Γ. Here k is in the reciprocal axes of the conventional cell."]}, "run_times": {"relaxation_and_ground_state": ["The learned potential PET-MAD, first guess at the structure, which DFT may not use (66 atoms): 26 s on 4 vCPUs (AMD EPYC).", "r²SCAN+rVV10 single point, 15 runs: from 9 s (66 atoms, 18 k-points, spin-polarised, light settings) to 48 s (132 atoms, 9 k-points, spin-polarised, light settings) on 16 vCPUs, summing to 5.7 min.", "r²SCAN+rVV10 relaxation, 5 runs (spin-polarised): from 53 s (66 atoms, 72 k-points, 2 steps) to 1.7 min (66 atoms, 18 k-points, 13 steps) on 16 vCPUs (Intel Xeon), summing to 6.2 min.", "r²SCAN+rVV10 single point with band energies, 2 runs (66 atoms, 72 k-points, spin-polarised): 1.7 min (bands at 54 k-points) and 2.8 min (bands at 69 k-points) on 16 vCPUs (Intel Xeon).", "Together these used 4.4 vCPU-hours."]}}